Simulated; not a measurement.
{"title": "Selective deposition: the packing of a layer of Hthd [2,2,6,6-tetramethyl-3,5-heptanedione (enol)] on bare W(110)", "series": [{"series": "Selective deposition: a layer of Hthd [2,2,6,6-tetramethyl-3,5-heptanedione (enol)] on each surface", "what_changes": "the surface"}, {"series": "Selective deposition: a layer of each inhibitor on bare W(110)", "what_changes": "the inhibitor"}], "layer": "a layer of C₁₁H₁₉O₂ from Hthd, held by C–W and O–W bonds", "equation": "Hthd → C₁₁H₁₉O₂* + ½ H₂", "notation": "A star marks what is bound to the surface.", "method": {"slab": "The slab was cut from the bulk crystal, with 4 atomic layers. The lowest 2 are held at the bulk's places. Its pattern was then repeated in a wider cell. For this record DFT relaxed all but the 42 held atoms of the slab's 84 (W₈₄), in a periodic cell of 12.94 by 12.94 Å at 118° (1.48 nm²) that is 27.5 Å high.", "dft": "Plane-wave PAW DFT, with a cutoff of 540 eV (around which the plane waves fade out), a 2×2 mesh of k-points shifted from Γ by 0.5 and 0.5 of a step, Gaussian smearing of 0.2 eV and a dipole correction. Each gas is one molecule in a box, at the same cutoff. Structures were converged on r²SCAN+rVV10's own forces, nearly always to 0.04 eV/Å, and to 0.1 unless a doubt says otherwise, by our optimiser, in which a learned potential only chooses the next point. Each energy is then a single point with a search for lower electronic states, magnetic ones included. The values in optB88-vdW, rev-vdW-DF2 and RPBE are such single points on r²SCAN+rVV10's structures, and not those methods' own minima or saddles. RPBE has no dispersion term, so can put a state that dispersion binds, as it does a large adsorbed molecule, far too high.", "form": "Its form is the product of a first reaction on the clean face: scission of its O–H bond. Our rule on r²SCAN+rVV10's rates picked it as the likeliest to last, of the forms that were calculated. The hydrogen that it leaves on the face is taken to go as H₂, with no barrier calculated. The fragment may well go on to lose more, which this layer leaves out.", "search": "Molecules were added one at a time, from 309 starts in all, which the potential PET-MAD (PET-MAD-S 1.6, learned from r²SCAN without spin), with D3(BJ) added, relaxed and ranked. The molecules could change their sites, and evenly spaced starts were tried too. The best were also annealed from 450 K with a second learned potential. At each listed coverage DFT took a few steps from the best few of each search, and relaxed the lowest. A lower packing may exist."}, "known_errors": ["This method's transition states missed our check against measurements: r²SCAN+rVV10 put 18 of 19, mostly of small molecules on silicon and metals, lower against the gas than experiments do, and was off by 0.38 eV on average (76% of their mean size, or 3.7 decades in a rate at 250 °C), and rev-vdW-DF2 by 0.30 eV (59%). A second check judged r²SCAN+rVV10's mean errors by pass marks that we fixed beforehand. Its measurements are mostly of small molecules, and its desorptions mostly of weakly bound ones, near 200 K. The 55 free-energy barriers to desorption from metals were 22% off, mostly too high, which passes, but is no better than guessing one value for all (rev-vdW-DF2 was 30% off, mostly too low, and misses). Without Au and Ag r²SCAN+rVV10's error is 32%, which would miss. The 31 on bare oxides and graphite were 18% off, which passes (rev-vdW-DF2 was 29% off, and misses). The 20 prefactors of desorption were 1.5 decades off, mostly too high, which only just passes, but is no better than guessing one value for all. The 16 free-energy barriers to a first reaction on metals were 26% off, mostly too low, which misses (rev-vdW-DF2 was 26% off, mostly too low, and misses). The 14 free-energy barriers to a layer's decomposition on metals were 51% off, mostly too high, which misses, and is no better than guessing one value for all (rev-vdW-DF2 was 50% off, and misses). The worst was four times too high, in a perfect layer that left its fragments no free site, and 3 more layers gave no value. The 10 chances that a precursor reacts at a collision were 4.2 decades off, too high in 8, which misses, and is no better than guessing one value for all (rev-vdW-DF2 was 4.0 decades off, too high in 8, and misses). About half of those references are our estimates from the dose that saturates a face, whereas the calculation is for its best site. The 12 chances that H₂ or CH₄ reacts at a collision with a metal were 1.6 decades off, too high in 12, which passes (rev-vdW-DF2 was 1.0 decades off, too high in 10, and passes). The 43 full layers' densities were 27% off, which misses. On metals the outcome was right for 42 of 43 molecules that react on heating, and 18 of 27 that leave whole, which misses. Another 5 of its slowest cases hadn't ended. No rate was checked for a precursor of Mo, Ru or Hf, on a native oxide, or for any precursor on a layer.", "Of 30 random early layers that were searched again, twice as hard and from another seed, 28 (nine on conductors) were compared in r²SCAN+rVV10, as the other two had since been given another form. The full layer's count changed in 10 (36%), by one molecule in seven and by two in three, so its density is rough. At the same coverage the mean energy of adding moved by 0.05 eV on average (4% of its mean size), either way. The first molecule's moved by over 0.1 eV in five, and by 0.69 eV (32%) at most.", "Every molecule takes one form, that of the first on the clean face, and counts only if it lies about as close to the face as that. Later reactions, such as further bonds to the face or cross-links, are left out, as are the barriers to adding each molecule. The cell holds a whole number of molecules, so the density comes in steps of 0.67 per nm². A real layer has disorder and gaps that so small a cell can't show.", "Energies are electronic ones, extrapolated to no smearing, with no zero-point, thermal or entropy terms and no spin–orbit coupling. They hold for this slab and coverage, and the slab's size wasn't varied for this case.", "These are calculated steps on ideal slabs, and no forecast of whether or where a film grows, even where the methods agree. A rule that we built on such steps called 22 of 50 published cases of selective deposition rightly (44%), where always saying “no selectivity” gets 25."], "doubts": ["Some of these results are doubtful; see the notes after them."], "coverages": {"about": "An energy of adding is the equation's, for each molecule that was added since the row before, and is negative where that is favourable. Heights are those of each molecule's top atom above the clean face's four highest heavy atoms. The hidden share and the widest opening (a circle's diameter) are of the molecules' van der Waals spheres, seen from straight above. The spacing is the mean distance to the nearest molecule's foot. Charges are Bader's, for each molecule's largest fragment. All but the energies are r²SCAN+rVV10's.", "in_order": [{"molecules": 0, "per_nm2": 0.0, "dipole_e_Å": 0.07, "work_function_eV": 4.96}, {"molecules": 1, "per_nm2": 0.7, "energy_of_adding_eV": {"r²SCAN+rVV10": -3.69, "rev-vdW-DF2": -3.2, "optB88-vdW": -3.23, "RPBE": -0.48}, "bonds_to_the_face": {"C–W": {"for_each_molecule": 4.0, "mean_Å": 2.31}, "O–W": {"for_each_molecule": 4.0, "mean_Å": 2.13}}, "heights_Å": [5.3], "spacing_Å": 12.9, "hidden_share": 0.37, "widest_opening_Å": 7.0, "charge_e": -1.97, "dipole_e_Å": 0.89, "work_function_eV": 3.95}, {"molecules": 2, "per_nm2": 1.3, "is": "the full layer", "bonds_to_the_face": {"C–W": {"for_each_molecule": 4.0, "mean_Å": 2.31}, "O–W": {"for_each_molecule": 4.0, "mean_Å": 2.14}}, "heights_Å": [5.3, 5.3], "spacing_Å": 5.4, "hidden_share": 0.74, "widest_opening_Å": 3.0, "charge_e": -2.05, "dipole_e_Å": 1.35, "work_function_eV": 3.4}, {"molecules": 3, "per_nm2": 2.0, "is": "one more than the full layer", "bonds_to_the_face": {"C–W": {"for_each_molecule": 2.7, "mean_Å": 2.28}, "O–W": {"for_each_molecule": 4.0, "mean_Å": 2.19}}, "heights_Å": [5.3, 5.3, 6.0], "spacing_Å": 5.8, "hidden_share": 0.97, "widest_opening_Å": 1.2, "charge_e": -1.71, "dipole_e_Å": 1.65, "work_function_eV": 3.04}]}, "full_layer": {"criterion": "By our own criterion the layer is full once further molecules would each gain over 2.0 eV less than the first, on average. That is, roughly and within bounds of our own, how much more weakly a molecule could bind and still be taken up and stay at 200 °C.", "molecules": 2, "per_nm2": 1.3, "count_by_each_method_among_the_listed_coverages": {"r²SCAN+rVV10": 2, "rev-vdW-DF2": 2, "optB88-vdW": 2, "RPBE": 2}}, "values": [{"quantity": "the energy of adding the first molecule", "eV": {"r²SCAN+rVV10": -3.69, "rev-vdW-DF2": -3.2, "optB88-vdW": -3.23, "RPBE": -0.48}, "agreement": "The slab's 3 methods with dispersion agree on the sign, and span 0.49 eV, or 13% of r²SCAN+rVV10's value. RPBE, without dispersion, has the same sign as r²SCAN+rVV10."}, {"quantity": "the mean energy of adding a molecule, up to the full layer", "eV": {"r²SCAN+rVV10": -3.71, "rev-vdW-DF2": -3.22, "optB88-vdW": -3.31, "RPBE": -0.35}, "agreement": "The slab's 3 methods with dispersion agree on the sign, and span 0.49 eV, or 13% of r²SCAN+rVV10's value. RPBE, without dispersion, has the same sign as r²SCAN+rVV10."}], "notes": ["On a 3×3 mesh of k-points, r²SCAN+rVV10 moves the first molecule's energy by -0.08 eV (2%).", "On a 3×3 mesh of k-points, r²SCAN+rVV10 moves the full layer's mean energy by -0.03 eV (1%)."], "structure": {"about": "The full layer as r²SCAN+rVV10 relaxed it, in Å, without the hydrogens on carbon. The vacuum lies along +z.", "cell_in_the_plane": [[12.94, 0.0], [-5.99, 11.47]], "molecules": ["C 2.69 6.84 15.63; C 2.34 8.28 15.96; C 3.22 8.74 17.13; C 0.87 8.31 16.39; C 2.59 9.18 14.75; O 3.94 9.09 14.25; C 2.00 10.53 14.73; C 2.59 11.89 14.75; O 3.92 11.86 14.19; C 2.51 12.75 16.03; C 3.75 12.48 16.89; C 1.23 12.41 16.80; C 2.47 14.24 15.72", "C 1.74 3.54 15.64; C 2.10 2.10 15.96; C 1.22 1.64 17.13; C 3.57 2.07 16.39; C 1.85 1.20 14.75; O 0.50 1.28 14.25; C 2.44 -0.15 14.73; C 1.85 -1.51 14.75; O 0.52 -1.49 14.19; C 1.93 -2.37 16.03; C 3.20 -2.03 16.80; C 1.97 -3.86 15.72; C 0.69 -2.10 16.89"], "atoms_of_the_face_that_they_are_bonded_to": "W 4.62 7.67 12.69; W 1.79 9.26 12.73; W 7.67 0.55 12.77; W 4.49 10.42 12.72; W 10.28 1.69 12.61; W 7.10 8.69 12.61; W -0.05 -0.04 12.72; W -0.18 2.71 12.69; W -3.22 9.83 12.77; W 2.65 1.12 12.73"}, "notes_on_the_results": {"doubts": ["By r²SCAN+rVV10 at 250 °C a lone molecule is about 10^3 times likelier to begin with another reaction (scission of one of its C–H bonds). So this form may be reached only by further steps, which weren't calculated."]}, "run_times": ["search for a layer's packing with the learned potential PET-MAD and D3(BJ), 4 runs (116 to 212 atoms): 264 to 964 s each on 32 vCPUs (Intel Xeon).", "r²SCAN+rVV10 relaxation, with the learned potential PET-MAD choosing the steps, 3 runs (84 to 116 atoms): 123 to 226 s each on 16 vCPUs (AMD EPYC).", "r²SCAN+rVV10 single point, with a search for lower electronic states, 7 runs (84 to 212 atoms): 809 to 1,269 s each on 16 vCPUs (AMD EPYC, Intel Xeon).", "anneals by molecular dynamics, and relaxations with a learned potential, and not DFT, 4 runs (116 to 212 atoms): 115 to 153 s each on one shared H100.", "r²SCAN+rVV10 start of a relaxation, with the learned potential PET-MAD choosing the steps, 20 runs (116 to 212 atoms): 134 to 1,214 s each on 16 vCPUs (AMD EPYC, Intel Xeon).", "r²SCAN+rVV10 relaxation of a molecule in the DFT code, with the learned potential PET-MAD choosing the steps (33 atoms): 61 s on 16 vCPUs (Intel Xeon).", "r²SCAN+rVV10 single point of a molecule in the DFT code, with a search for lower electronic states (33 atoms): 50 s on 16 vCPUs (AMD EPYC).", "r²SCAN+rVV10 relaxation of a molecule in the DFT code, with the learned potential PET-MAD choosing the steps (2 atoms): 11 s on 8 vCPUs (AMD EPYC).", "r²SCAN+rVV10 single point of a molecule in the DFT code, with a search for lower electronic states (2 atoms): 20 s on 8 vCPUs (AMD EPYC).", "search for a layer's weakest molecule with the learned potential PET-MAD and D3(BJ) (148 atoms): 31 s on 16 vCPUs (Intel Xeon).", "rev-vdW-DF2 single point, with a search for lower electronic states, 5 runs (84 to 180 atoms): 434 to 2,414 s each on 16 vCPUs (AMD EPYC, Intel Xeon).", "optB88-vdW single point, with a search for lower electronic states, 5 runs (84 to 180 atoms): 491 to 1,887 s each on 16 vCPUs (AMD EPYC, Intel Xeon).", "RPBE single point, with a search for lower electronic states, 5 runs (84 to 180 atoms): 494 to 1,645 s each on 16 vCPUs (AMD EPYC, Intel Xeon).", "rev-vdW-DF2 single point of a molecule in the DFT code, with a search for lower electronic states (33 atoms): 84 s on 16 vCPUs (Intel Xeon).", "optB88-vdW single point of a molecule in the DFT code, with a search for lower electronic states (33 atoms): 25 s on 16 vCPUs (AMD EPYC).", "RPBE single point of a molecule in the DFT code, with a search for lower electronic states (33 atoms): 21 s on 16 vCPUs (AMD EPYC).", "rev-vdW-DF2 single point of a molecule in the DFT code, with a search for lower electronic states (2 atoms): 18 s on 8 vCPUs (AMD EPYC).", "optB88-vdW single point of a molecule in the DFT code, with a search for lower electronic states (2 atoms): 16 s on 8 vCPUs (AMD EPYC).", "RPBE single point of a molecule in the DFT code, with a search for lower electronic states (2 atoms): 9 s on 8 vCPUs (AMD EPYC).", "r²SCAN+rVV10 single point, with a search for lower electronic states, 3 runs (84 to 148 atoms): 575 to 751 s each on 32 vCPUs (AMD EPYC)."]}